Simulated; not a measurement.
{"material": "amorphous Ta₅₈Y₃₇Hf₅ oxide", "family": "amorphous high-κ oxides", "design": {"base": "Ta", "second": "Hf", "second_percent": 5, "third": "Y", "third_percent": 37, "fourth": null, "fourth_percent": 0, "nitrogen": 0}, "nominal_atomic_percent": {"Hf": 1.61, "O": 67.79, "Ta": 18.68, "Y": 11.92}, "method": "One cell of this glass, which learned potentials quenched from the melt and DFT then relaxed. One cell's values scatter about the glass's. Springs kept the hot anions from pairing. So fast a quench leaves more disorder than a real glass has, and the composition may really crystallise or unmix. VASP then calculated the cells in r²SCAN+rVV10 at one k-point, without spin. A learned potential proposes how the ions follow a strain or a field, and directions in which it slides are pinned. That can leave one cell's modulus a fifth too high. The moduli are Voigt's averages, an upper bound. Neighbours are counted within 1.32 times the cation's usual distance to its three nearest anions, and their means are over the cations. The mean bond length averages each kind of bond's median. The formation energy is from the elements' crystals and molecules, with no correction. The electrons' responses are plain r²SCAN's. The spectrum is of independent electrons on a finer mesh, with the empty bands raised by HSE06's shift. Tauc's line is fitted where α is 30,000 to 200,000 per cm, and no gap is given where it ends well below the cells' lowest transitions. The index is at 633 nm, from ε∞ in a finite field, with that spectrum's dispersion.", "check_against_measurements": {"summary": "Against measurements on dense films and bulk glasses of oxides and oxynitrides, this method's mean error, and its root-mean-square error in a change, were: density 1% low and 5% (45 cases); Young's modulus 18% low and 21% (29 cases); index 1% high and 3% (34 cases); dielectric constant κ 3% low and 37% (76 cases); Tauc gap 13% low and 23% (31 cases, and 1 with no value). Over amorphous materials of all sorts, they were 1% high and 2% for 50 bond lengths, and 1% high and 13% for 53 coordination numbers. No formation energy or thermal conductivity was compared.", "properties": {"density": {"bar": "met", "least_change_taken_as_resolved": "12%"}, "Young's modulus": {"bar": "missed, with an error in a change of 21% (23% among films), against a bar of 11% and 64% for predicting no change", "least_change_taken_as_resolved": "26%"}, "refractive index": {"bar": "missed, with an error in a change of 4.1% among films, against a bar of 3.5% and 19% for predicting no change", "least_change_taken_as_resolved": "7%"}, "dielectric constant κ": {"bar": "missed, with an error in a change of 37% (45% among films), against a bar of 15% and 90% for predicting no change", "least_change_taken_as_resolved": "57%"}, "Tauc gap": {"bar": "missed, with an error in a change of 23%, against a bar of 9% and 39% for predicting no change", "least_change_taken_as_resolved": "26%"}, "mean bond length": {"bar": "missed, with an error in a change of 2.7% among films, against a bar of 2% and 22% for predicting no change", "least_change_taken_as_resolved": "4%"}, "mean coordination number": {"bar": "missed, with an error in a change of 13% (15% among films), against a bar of 10% and 69% for predicting no change", "least_change_taken_as_resolved": "17%"}}}, "atoms_in_the_cell": {"Hf": 2, "O": 67, "Ta": 18, "Y": 12}, "density_g_per_cm3": 7.226, "youngs_modulus_gpa": 101.655, "mean_coordination": 6.156, "mean_bond_length_angstrom": 2.109, "formation_energy_ev_per_atom": -3.388, "bulk_modulus_gpa": 81.233, "shear_modulus_gpa": 39.358, "failures": [], "structure_from_the_learned_potential": {"cubic_cell_side_angstrom": 11.063, "positions_angstrom": {"Hf": [[4.059, 4.341, 3.926], [4.506, 6.209, 9.026]], "O": [[7.046, 0.61, 1.696], [7.784, 6.406, 4.287], [7.538, 10.838, 8.681], [3.216, 6.045, 10.812], [8.303, 9.125, 2.645], [3.157, 11.012, 5.673], [5.871, 7.85, 5.153], [3.79, 0.468, 1.601], [0.5, 2.622, 4.035], [8.063, 7.061, 6.599], [7.266, 8.276, 8.644], [7.401, 2.961, 9.529], [5.55, 4.416, 1.546], [5.82, 2.32, 0.333], [5.144, 11.056, 9.954], [1.163, 9.201, 6.683], [8.297, 1.853, 6.561], [0.95, 3.691, 9.637], [0.282, 1.025, 6.896], [7.735, 0.148, 4.405], [10.214, 5.025, 3.168], [2.413, 10.036, 8.662], [10.406, 10.25, 8.927], [3.62, 3.288, 5.731], [9.738, 9.521, 5.618], [1.134, 10.975, 0.829], [1.991, 5.168, 4.204], [5.966, 2.758, 7.142], [5.864, 5.908, 7.551], [6.091, 4.488, 4.374], [8.062, 4.424, 0.555], [9.564, 1.498, 10.736], [4.313, 5.863, 5.4], [8.385, 3.04, 3.411], [11.0, 3.394, 1.199], [5.911, 6.059, 10.482], [10.673, 8.006, 3.342], [5.159, 10.071, 7.281], [0.495, 8.781, 10.538], [3.267, 4.986, 7.926], [0.284, 5.855, 10.736], [3.049, 3.49, 2.366], [9.948, 1.036, 2.467], [8.852, 7.35, 10.467], [4.555, 8.873, 2.953], [4.972, 3.987, 9.347], [0.439, 6.893, 5.403], [7.736, 4.446, 6.232], [7.089, 7.058, 1.664], [10.341, 7.644, 8.059], [5.025, 2.351, 3.482], [0.981, 10.534, 4.088], [6.475, 9.083, 0.011], [0.903, 1.058, 9.616], [9.12, 10.117, 0.508], [9.834, 2.869, 8.342], [1.873, 7.33, 8.934], [3.224, 2.519, 0.061], [1.412, 6.378, 1.801], [8.616, 5.12, 8.679], [4.622, 8.201, 9.205], [2.992, 1.957, 8.159], [4.232, 6.278, 2.942], [2.192, 8.186, 3.946], [1.17, 3.559, 6.758], [3.411, 8.043, 6.223], [2.838, 8.49, 0.787]], "Ta": [[4.068, 7.645, 4.291], [6.439, 5.96, 5.73], [7.947, 3.326, 7.7], [6.305, 4.189, 10.869], [5.944, 9.642, 8.971], [0.371, 8.957, 4.869], [8.027, 8.379, 0.702], [3.319, 9.749, 6.969], [10.252, 2.929, 2.85], [10.699, 0.008, 10.744], [0.541, 6.253, 3.475], [0.716, 8.817, 8.573], [4.398, 2.223, 1.636], [0.656, 2.482, 8.233], [8.4, 11.039, 2.675], [8.605, 7.009, 8.41], [1.575, 7.196, 10.971], [4.182, 3.291, 7.652]], "Y": [[7.323, 0.914, 10.567], [9.88, 4.059, 10.375], [1.98, 5.622, 6.329], [2.958, 0.517, 10.343], [1.938, 4.199, 0.523], [4.828, 7.411, 1.057], [7.549, 5.064, 2.676], [6.839, 2.333, 4.854], [2.482, 9.923, 2.402], [7.962, 8.461, 4.734], [1.776, 1.663, 5.441], [9.333, 0.049, 7.176]]}}, "structure_relaxed_by_dft": {"cubic_cell_side_angstrom": 10.975, "positions_angstrom": {"Hf": [[4.051, 4.225, 4.018], [4.501, 6.271, 8.768]], "O": [[6.93, 0.67, 1.724], [7.557, 6.518, 4.109], [7.457, 0.02, 8.593], [3.236, 6.005, 10.562], [8.188, 9.034, 2.602], [3.095, 10.555, 5.705], [5.737, 7.872, 5.338], [3.762, 0.374, 1.64], [0.642, 2.537, 4.04], [8.149, 7.071, 6.353], [7.27, 8.484, 8.313], [7.305, 3.002, 9.431], [5.491, 4.708, 1.422], [5.785, 2.476, 0.422], [5.084, 0.134, 9.898], [1.096, 8.984, 6.666], [8.279, 1.844, 6.425], [0.979, 3.699, 9.521], [0.334, 0.944, 6.861], [7.639, 0.072, 4.347], [10.283, 4.96, 3.173], [2.267, 9.895, 8.649], [10.222, 10.172, 8.935], [3.598, 3.042, 5.665], [9.609, 9.503, 5.531], [1.116, 10.817, 0.894], [2.086, 5.292, 4.487], [5.947, 2.825, 7.054], [6.242, 6.024, 7.637], [6.144, 4.372, 4.253], [8.003, 4.488, 0.483], [9.459, 1.579, 10.742], [4.591, 5.711, 5.459], [8.403, 3.002, 3.334], [0.033, 3.303, 1.196], [5.883, 6.174, 10.242], [10.788, 8.006, 3.154], [5.079, 10.207, 7.186], [0.448, 8.652, 10.492], [3.351, 5.006, 7.615], [0.262, 5.782, 10.756], [3.072, 3.481, 2.369], [9.937, 0.978, 2.458], [8.645, 7.324, 10.238], [4.504, 8.668, 3.045], [4.88, 4.018, 9.23], [0.191, 6.868, 5.323], [7.808, 4.401, 6.093], [7.001, 7.016, 1.579], [10.126, 7.486, 8.003], [5.002, 2.302, 3.456], [1.018, 10.483, 4.105], [6.364, 9.031, 10.826], [0.855, 1.052, 9.623], [8.945, 10.113, 0.522], [9.755, 2.696, 8.3], [1.725, 7.176, 8.797], [3.177, 2.406, 0.075], [1.608, 6.235, 1.799], [8.656, 5.01, 8.535], [4.496, 8.294, 8.732], [2.871, 1.935, 8.077], [4.174, 6.122, 3.066], [2.167, 8.053, 4.041], [1.084, 3.612, 6.727], [3.257, 7.632, 6.37], [2.857, 8.384, 0.759]], "Ta": [[4.019, 7.455, 4.434], [6.547, 5.885, 5.631], [7.929, 3.3, 7.621], [6.236, 4.306, 10.698], [5.93, 9.781, 8.815], [0.302, 8.892, 4.817], [7.887, 8.34, 0.61], [3.308, 9.386, 7.11], [10.293, 2.883, 2.866], [10.592, 0.067, 10.747], [0.692, 6.217, 3.487], [0.503, 8.711, 8.514], [4.343, 2.138, 1.642], [0.708, 2.442, 8.14], [8.339, 10.944, 2.599], [8.283, 6.903, 8.233], [1.583, 7.116, 10.867], [4.122, 3.24, 7.552]], "Y": [[7.238, 1.041, 10.539], [9.821, 3.996, 10.301], [1.508, 5.782, 6.688], [2.882, 0.378, 10.334], [1.978, 4.16, 0.5], [4.766, 7.1, 1.182], [7.542, 5.029, 2.599], [6.851, 2.282, 4.772], [2.501, 9.717, 2.464], [7.682, 8.615, 4.728], [1.862, 1.379, 5.388], [9.266, 0.091, 7.123]]}}, "run_times": ["melt and quench on the learned potential PET-MAD-S 1.6 (with VASP's single points, to correct its pressure), 6 runs (99 to 103 atoms): 7,274 to 8,257 s each on 4 vCPUs (AMD EPYC).", "r²SCAN+rVV10 relaxation in VASP, 6 runs (99 to 103 atoms): 437 to 2,899 s each on 16 vCPUs (AMD EPYC).", "r²SCAN response to a field in VASP, 4 runs (99 to 103 atoms): 1,578 to 3,841 s each on 16 vCPUs (AMD EPYC).", "r²SCAN+rVV10 force constants in VASP, 4 runs (99 to 103 atoms): 483 to 991 s each on 16 vCPUs (AMD EPYC, Intel Xeon).", "r²SCAN+rVV10 elastic constants in VASP, 6 runs (99 to 103 atoms): 786 to 1,640 s each on 16 vCPUs (AMD EPYC, Intel Xeon).", "HSE06 levels in VASP, 4 runs (99 to 103 atoms): 339 to 499 s each on 16 vCPUs (AMD EPYC).", "r²SCAN optical spectrum in VASP, 4 runs (99 to 103 atoms): 886 to 1,890 s each on 16 vCPUs (AMD EPYC, Intel Xeon)."]}